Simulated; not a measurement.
{"formula": "Sc2Au2SnSi", "space_group": "Pm", "property": "Bader charges", "method": {"name": "r²SCAN, with Bader's analysis of the density", "program": "our DFT code", "known_error": "In our tests on over 100 crystals, our DFT code's and VASP's mean charges of an element differed by 0.01 e in the median, and by about 0.3 e at most, in perchlorates, where our DFT code's match a calculation with all the electrons."}, "notes": ["Sites are numbered by element in the order of the structure's list, and are given only where an element's atoms differ by 0.05 e or more.", "A Bader charge is not an oxidation state: in a salt it's usually smaller, and in an alloy it also counts how the atoms share the space.", "Our own script averages the atoms' charges, and gives any maximum of the density on a bond between two like atoms of a non-metal or metalloid to those atoms.", "The values leave out spin–orbit coupling.", "The remaining notes are on the crystal's structure and ground state.", "The ground state's band edges weren't searched for again with spin–orbit coupling, so its gap with that may be too wide. The ground state's two gaps alone don't show whether spin–orbit coupling has inverted the bands.", "In an intermetallic compound, boride, carbide or silicide of a transition metal, the gap in r²SCAN can be too wide as well as too narrow.", "With spin–orbit coupling a gap in r²SCAN is usually too narrow, unless the bands are inverted, so it needn't be nearer the real one than the gap without."], "values": {"mean_charges_e": {"Sc": 1.65, "Au": -1.59, "Sn": -0.05, "Si": -0.07}, "charges_of_unlike_sites_e": {"Au1": -1.57, "Au2": -1.56, "Au3": -1.59, "Au4": -1.65, "Au5": -1.56, "Au6": -1.62, "Au7": -1.59, "Au8": -1.59, "Sn1": -0.07, "Sn2": -0.06, "Sn3": -0.07, "Sn4": 0.0, "Si1": -0.09, "Si2": -0.04, "Si3": -0.12, "Si4": -0.04}, "mean_basin_volumes_Å3": {"Sc": 11.5, "Au": 27.7, "Sn": 26.2, "Si": 21.2}}, "structure": {"cell": {"a": 10.932, "b": 4.467, "c": 10.933, "beta": 109.47}, "sites": [["Sc", "1a", 0, 0, 0], ["Sc", "1a", 0.2444, 0, 0.7324], ["Sc", "1a", 0.4879, 0, 0.486], ["Sc", "1a", 0.7358, 0, 0.2387], ["Sc", "1b", 0.1175, 0.5, 0.3666], ["Sc", "1b", 0.3679, 0.5, 0.1181], ["Sc", "1b", 0.6248, 0.5, 0.8664], ["Sc", "1b", 0.8596, 0.5, 0.608], ["Au", "1a", 0.2472, 0, 0.4862], ["Au", "1a", 0.4885, 0, 0.2448], ["Au", "1a", 0.7554, 0, 0.0007], ["Au", "1a", 0.992, 0, 0.7398], ["Au", "1b", 0.1209, 0.5, 0.1261], ["Au", "1b", 0.37, 0.5, 0.8524], ["Au", "1b", 0.6053, 0.5, 0.6043], ["Au", "1b", 0.8552, 0.5, 0.353], ["Sn", "1a", 0.4938, 0, 0.9883], ["Sn", "1a", 0.7407, 0, 0.7393], ["Sn", "1a", 0.9891, 0, 0.4861], ["Sn", "1b", 0.1196, 0.5, 0.8662], ["Si", "1a", 0.2431, 0, 0.2424], ["Si", "1b", 0.3671, 0.5, 0.6111], ["Si", "1b", 0.6129, 0.5, 0.3628], ["Si", "1b", 0.8699, 0.5, 0.1174]], "relaxed_in": "r²SCAN", "starting_structure": "a calculated one from the Open Quantum Materials Database"}, "ground_state": {"method": "r²SCAN", "program": "our DFT code", "energy_above_hull_meV_per_atom": 50, "magnetic_order": "none"}, "run_times": {"this_property": ["Our DFT code, r²SCAN single point with Bader charges (24 atoms, 84 k-points): 49 s on 16 vCPUs (Intel Xeon)."]}}